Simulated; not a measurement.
{"formula": "K2NaErBr6", "space_group": "P2_1/c", "property": "band gap", "method": {"name": "HSE06, without phonons or spin–orbit coupling", "program": "our DFT code"}, "notes": ["Real 4f levels can lie within the gap, and absorb light below it.", "The remaining notes are on the crystal's structure and ground state.", "Er is calculated as trivalent, with its 4f electrons held in the core, so their moment and levels are left out. Its PAW file is pslibrary's, regenerated with an added f projector that was set by agreement with VASP."], "structure": {"cell": {"a": 7.385, "b": 7.944, "c": 12.977, "beta": 123.92}, "sites": [["K", "4e", 0.2171, 0.0862, 0.7495], ["Na", "2a", 0, 0, 0], ["Er", "2d", 0.5, 0, 0.5], ["Br", "4e", 0.1408, 0.1843, 0.448], ["Br", "4e", 0.2698, 0.7025, 0.4472], ["Br", "4e", 0.3638, 0.0252, 0.2553]], "relaxed_in": "r²SCAN+rVV10", "starting_structure": "a calculated one from the Alexandria database"}, "values": {"band_gap_eV": 5.94, "gap_type": "direct", "valence_top_at": "Γ", "conduction_bottom_at": "Γ", "least_direct_gap_eV": 5.94}, "ground_state": {"method": "r²SCAN+rVV10", "program": "our DFT code", "energy_above_hull_meV_per_atom": 0, "band_gap_eV": 5.22, "magnetic_order_without_4f_moments": "none"}, "notes_on_the_results": {"on_the_method": {"known_error": "In our tests on ten ionic halides to which it gave 4 to 6 eV, HSE06 was 1.1 to 2.6 eV narrower than the measured band gap."}}, "run_times": {"this_property": ["Our DFT code, HSE06 single point with band energies (20 atoms, 8 k-points, bands at 6 k-points): 5.8 min on 16 vCPUs (Intel Xeon)."]}}